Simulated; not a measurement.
{"title": "Diffusion of Cd through Nb₄N₃, by Nb vacancies", "series": ["Cd in conducting nitrides, on a metal's site", "Guests in Nb₄N₃, on the Nb site"], "method": "Plane-wave PAW DFT in our DFT code, in a neutral periodic cell of the ideal crystal, of fixed size, at 0 K, with no zero-point energy or spin–orbit coupling. The learned potential PET-OMat-S 1.0 proposed starting structures, and gives none of the values. r²SCAN relaxed them with quicker settings: a 2×2×2 k-mesh, a smearing of 0.2 eV, coarser grids, larger cores for a host's late metals, and plane waves that fade out around 390 eV. r²SCAN's energies are single points at those structures, on a 6×6×6 mesh (interpolated from a coarser one) with that cutoff at 510 eV and a search for lower electronic and magnetic states, and are extrapolated from a smearing of 0.1 eV to none. PBEsol, RPBE and optB86b-vdW gave single points on the coarse mesh, with spin only where r²SCAN has moments and with those structures stretched to each one's own lattice, and take r²SCAN's correction for the mesh.", "search": "The potential found 29 forms and tried 134 paths between them. r²SCAN then made 20 relaxations, screened the saddles that could matter by single points, and made 10 climbing-image elastic bands, from bent starts. No saddle's vibrations were calculated. The search allows one vacancy, within 5.5 Å of the guest, and at most one host atom on a wrong site, so it leaves out clusters of vacancies. This is diffusion through the perfect lattice, while in a real film grain boundaries are often much faster.", "definitions": "The migration barrier is the highest saddle of the lowest path found on which the guest can travel without end, over the defect's lowest form. The pair has to travel as a whole, so the vacancy must also get round the guest, or leave it and come back. A binding energy is positive where the two attract. The activation energies are the highest saddle over the lone guest on its site, with and without the cost of making the vacancy, and hold at low temperature while few guests are paired. But where a vacancy costs less than the binding energy, most guests on these sites are paired in equilibrium, so the one with equilibrium vacancies counts from the pair, and equals the migration barrier. Clusters aren't allowed for. A guest that prefers another sort of site has to pay that difference too. A removed host atom goes to a reservoir at either of two limits. Each is where the host meets that pure element (body-centred cubic Nb; N₂ gas) or, if that comes first, where the other element's vacancies cost nothing. Each method has its own limits, which are named as in r²SCAN. These are outer bounds, which ignore antisites, the host's other compounds and any that the guest would form. A relaxation volume is by how much the defect would swell the crystal at a fixed shape (which the bulk modulus also assumes), and directions are on the conventional cell's three axes.", "known_errors": "Against measurements, the main method's activation energies with equilibrium vacancies, taken at a pure element's chemical potential or midway between the two and not at these records' narrower limits, were 51% off on average (2.25 eV, and at worst 101% too high, for Mo in MoSi₂) for 10 cases in TiC, ZrC, NbC, NiAl, MoSi₂, TiSi₂, CoSi₂ and TiN, and 9 were too high. That misses our mark for the values. The other functionals erred alike. The cell's size and the search's limits explain a part. The rest, which wasn't tested, is probably that real samples are off stoichiometry, and diffuse by clusters of defects or along boundaries. So diffusion in a real film may be many decades faster. The barrier wasn't checked apart from the other terms. In tests, a final mesh 1.6 times as dense moved 9 barriers by 0.01 eV on average (0.4% of their size, and 0.03 eV at most), and 21 vacancies' formation energies by 0.03 eV on average (1.4% of their size, and 0.13 eV at most). Cells of twice the size moved 14 barriers by 0.09 eV on average (3.0% of their size, and 0.39 eV at most), and 12 vacancies' formation energies by 0.07 eV on average (2.3% of their size, and 0.29 eV at most). VASP in our DFT code's place moved 7 barriers by 0.01 eV on average (0.3% of their size, and 0.02 eV at most), and 4 vacancies' formation energies by 0.01 eV on average (0.3% of their size, and 0.02 eV at most). The search can miss a lower path or form. Of 53 routes that a test searched again, twice as hard and with other potentials, 4 ended with a saddle or a resting form over 0.1 eV lower, and 2 with one that much higher, by up to 23% of the barrier. Binding energies are less sure in proportion. The denser mesh moved 7 of them by 0.03 eV on average (9% of their size, and 0.06 eV at most), and the larger cells moved 10 by 0.04 eV (10%, and 0.14 eV at most).", "host": {"name": "Nb₄N₃", "structure": "Nb₄N₃ type, which is rock salt with ordered vacancies on a quarter of the nitrogen sites", "space_group": "I4/mmm (139)", "r²SCAN lattice constants, Å": [4.396, 4.396, 8.615], "r²SCAN bulk modulus, GPa": 299, "supercell": "112 sites, at least 12.31 Å from their images", "formation energy, eV per atom": {"r²SCAN": -1.13, "PBEsol": -1.17, "RPBE": -0.84, "optB86b-vdW": -1.16}, "r²SCAN mean Bader charges, e": {"Nb": 1.36, "N": -1.82}, "r²SCAN chemical potentials, in eV from the pure elements'": {"Nb-rich (where N vacancies cost nothing)": {"Nb": -0.1, "N": -2.51}, "N-rich (where Nb vacancies cost nothing)": {"Nb": -1.73, "N": -0.34}}}, "values": {"migration barrier, eV": {"r²SCAN": 3.79, "PBEsol": 3.53, "RPBE": 3.46, "optB86b-vdW": 3.51}, "vacancy's formation energy, eV": {"against pure Nb": {"r²SCAN": 1.73, "PBEsol": 2.21, "RPBE": 1.45, "optB86b-vdW": 2.07}, "Nb-rich (where N vacancies cost nothing)": {"r²SCAN": 1.63, "PBEsol": 2.2, "RPBE": 1.37, "optB86b-vdW": 2.05}, "N-rich (where Nb vacancies cost nothing)": {"r²SCAN": 0.0, "PBEsol": 0.16, "RPBE": 0.0, "optB86b-vdW": 0.04}}, "activation energy with equilibrium vacancies, eV": {"Nb-rich (where N vacancies cost nothing)": {"r²SCAN": 5.01, "PBEsol": 5.46, "RPBE": 4.49, "optB86b-vdW": 5.25}, "N-rich (where Nb vacancies cost nothing)": {"r²SCAN": 3.79, "PBEsol": 3.53, "RPBE": 3.46, "optB86b-vdW": 3.51}}, "binding energy of the lowest pair, eV": {"r²SCAN": 0.41, "PBEsol": 0.27, "RPBE": 0.34, "optB86b-vdW": 0.31}, "activation energy at a fixed concentration of vacancies, eV": {"r²SCAN": 3.38, "PBEsol": 3.26, "RPBE": 3.12, "optB86b-vdW": 3.2}, "the path's highest hop that moves the guest": {"in which": "the guest moves 2.95 Å", "its top over the lowest pair, eV": {"r²SCAN": 2.31, "PBEsol": 2.12, "RPBE": 2.04, "optB86b-vdW": 2.18}}, "directions": "That barrier is for travel within the (0 0 1) plane or any equivalent. A vacancy that goes further than 5.5 Å from the guest wasn't tried, and might open more directions at that barrier.", "migration barrier in all three dimensions (an upper bound), eV": {"r²SCAN": 4.43, "PBEsol": 4.04, "RPBE": 4.03, "optB86b-vdW": 4.03}, "agreement": "r²SCAN, PBEsol, RPBE and optB86b-vdW put the migration barrier from 3.46 to 3.79 eV, a spread of 9% of r²SCAN's value."}, "rates": {"about": "Each is log₁₀ of a rate in s⁻¹, as ν exp(−E/kT) with that functional's energy. ν is 4.4 THz, the frequency in a sine-shaped well of the limiting hop's r²SCAN height, length and mass. That leaves out the entropy and the number of equivalent hops, which can add two or more decades, and an error of 0.1 eV is 0.75 decades at 400 °C.", "one pair's passages over the highest saddle": {"100 °C": {"r²SCAN": -38.5, "PBEsol": -35.1, "RPBE": -34.1, "optB86b-vdW": -34.7}, "400 °C": {"r²SCAN": -15.7, "PBEsol": -13.8, "RPBE": -13.2, "optB86b-vdW": -13.6}, "800 °C": {"r²SCAN": -5.1, "PBEsol": -3.9, "RPBE": -3.6, "optB86b-vdW": -3.8}}}, "the lowest form, in r²SCAN": {"form": "The guest is on a site of Nb, 0.57 Å from its centre. Empty site: Nb (3.6 Å from the guest).", "guest's nearest atoms' distances, Å": {"N": [2.35, 2.35, 2.35, 2.36, 2.82], "Nb": [2.83, 2.83, 2.83, 2.83]}, "guest's Bader charge, e": 0.39, "guest's Bader volume, Å³": 16.2, "guest's moment, μB": 0.0, "relaxation volume, Å³": 1.0, "atoms around the guest (x y z from it, Å)": "N -2.26 0.00 0.66; N 2.26 0.00 0.66; N 0.00 2.26 0.66; N 0.00 -2.26 0.66; N 0.00 0.00 2.82; Nb 2.37 0.00 -1.54; Nb -2.37 0.00 -1.54; Nb 0.00 2.37 -1.54; Nb 0.00 -2.37 -1.54; Nb -2.19 -2.19 0.75; Nb -2.19 2.20 0.75; Nb 2.20 -2.19 0.75; Nb 2.20 2.20 0.75; N -2.19 2.19 -1.50; N -2.19 -2.19 -1.50; N 2.19 -2.19 -1.50; N 2.19 2.19 -1.50"}, "the highest saddle, in r²SCAN": {"on a hop in which": "an atom of Nb moves 2.98 Å", "that atom's nearest atoms' distances, Å": {"N": [2.03, 2.28, 2.54], "Nb": [2.56]}, "guest's nearest atoms' distances, Å": {"N": [2.33, 2.34, 2.35, 2.38, 2.68], "Nb": [2.8, 2.82, 2.84, 2.84, 2.93]}, "guest's Bader charge, e": 0.56, "guest's Bader volume, Å³": 14.2, "guest's moment, μB": 0.0, "relaxation volume, Å³": 1.9, "atoms around the guest (x y z from it, Å)": "N -0.01 2.26 0.57; N -0.09 -2.25 0.64; N 2.28 0.01 0.56; N -2.32 0.20 0.50; N -0.03 -0.06 2.68; Nb -0.05 -2.29 -1.62; Nb 0.00 2.31 -1.62; Nb 2.31 0.01 -1.64; Nb -2.29 -0.01 -1.69; Nb -1.94 -1.40 1.69; Nb 2.20 -2.20 0.61; Nb 2.20 2.21 0.64; Nb -2.22 2.28 0.55; Nb 0.04 2.11 2.68; Nb 2.19 0.00 2.69; N 2.19 -2.18 -1.60"}, "path": {"about": "Energies here are r²SCAN's with the quicker settings, over form A, which is the lowest with the final ones. These hops can be repeated without end, and each round advances the guest by 2.2 Å along [1 0 0] on average.", "forms": {"A": {"energy, eV": 0.0, "form": "The guest is on a site of Nb, 0.57 Å from its centre. Empty site: Nb (3.6 Å from the guest)."}, "B": {"energy, eV": 0.38, "form": "The guest is on a site of Nb, 0.44 Å from its centre. Empty site: Nb (5.7 Å from the guest)."}, "C": {"energy, eV": 0.95, "form": "The guest is on a site of Nb, 0.45 Å from its centre. Empty site: Nb (5.6 Å from the guest)."}, "D": {"energy, eV": 0.51, "form": "The guest is on a site of Nb, 0.39 Å from its centre. Empty site: Nb (3.0 Å from the guest)."}, "E": {"energy, eV": 1.5, "form": "The guest is on a site of Nb, 0.35 Å from its centre. Empty site: Nb (3.4 Å from the guest)."}}, "hops": [{"from": "B", "to": "C", "in which": "an atom of Nb moves 3.01 Å", "top, eV": 3.58}, {"from": "C", "to": "D", "in which": "an atom of Nb moves 3.0 Å", "top, eV": 3.63}, {"from": "D", "to": "E", "in which": "an atom of Nb moves 2.98 Å", "top, eV": 3.75}, {"from": "E", "to": "D", "in which": "an atom of Nb moves 2.98 Å", "top, eV": 3.75}, {"from": "D", "to": "D", "in which": "the guest moves 2.95 Å", "top, eV": 2.27}, {"from": "D", "to": "C", "in which": "an atom of Nb moves 3.0 Å", "top, eV": 3.63}, {"from": "C", "to": "B", "in which": "an atom of Nb moves 3.01 Å", "top, eV": 3.58}]}, "run_times": ["r²SCAN relaxation of the perfect supercell, in our DFT code (112 atoms): 61 s on 16 vCPUs (AMD EPYC).", "r²SCAN single points at the full cutoff, on the fine mesh with a search for lower electronic states, and on the coarse mesh, in our DFT code, 2 runs (111 to 112 atoms): 877 to 1,091 s each on 16 vCPUs (AMD EPYC).", "single points in PBEsol, RPBE, optB86b-vdW, in our DFT code, 2 runs (111 to 112 atoms): 123 to 143 s each on 8 vCPUs (AMD EPYC).", "relaxations of a reference crystal or molecule in each functional, in our DFT code, 8 runs (1 to 7 atoms): 7 to 106 s each on 8 vCPUs (AMD EPYC).", "a search for forms and paths with the learned potential PET-OMat-S 1.0, which only proposes structures (111 atoms): 1,999 s on 8 vCPUs (AMD EPYC).", "a stretch of the search for the lowest path, which is many r²SCAN relaxations and elastic bands, in our DFT code (111 atoms): 262 s on one H100.", "r²SCAN single points at the full cutoff, on the fine mesh with a search for lower electronic states, and on the coarse mesh, in our DFT code, 8 runs (111 to 112 atoms): 39 to 67 s each on one H100.", "single points in PBEsol, RPBE, optB86b-vdW, in our DFT code, 2 runs (111 to 112 atoms): 10 to 53 s each on one H100.", "a search for single sites' forms with the learned potential PET-OMat-S 1.0, which only proposes structures, 2 runs (111 to 112 atoms): 81 to 933 s each on 4 vCPUs (AMD EPYC, Intel Xeon).", "r²SCAN relaxations of one site, in our DFT code, 2 runs (111 to 112 atoms): 199 to 590 s each on 8 vCPUs (AMD EPYC, AMD EPYC 9755)."]}